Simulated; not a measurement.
{"formula": "SrZn2Sb2", "space_group": "Amm2", "property": "orbital make-up of the electronic states", "method": {"name": "r²SCAN+rVV10, with Löwdin's projections of the states", "program": "our DFT code", "known_error": "In our tests on 61 crystals, our DFT code and VASP agreed within 0.05 eV on a centre and 1 point on a share nine times in ten, but another choice of orbitals often changes a share by 10 to 60% of itself, and typically moves a centre by 0.1 eV, or by 0.3 for an early metal's d and 0.7 for a metal's p."}, "notes": ["Our DFT code projects the states on free atoms' orbitals, made orthogonal by Löwdin's method, and our own script averages over energy, so counts and shares are approximate.", "A shell's centre is the mean energy of the middle 80% of its filled states, over all its element's atoms, and its marks are the means around their 10% and 90% points. Its count includes its share of the bonds, so a formally empty shell has one too.", "In our tests against measurement (in arXiv:1505.05245 and arXiv:2007.11150), r²SCAN put the d states of Zn and Cd 1.6 to 3.2 eV too high.", "Energies are from the Fermi level, and states are counted down to −17 eV. A shell may have gaps between its marks, so its centre is a mean and needn't be a level. Weight in a distant band can pull a mark far out, and the centre too.", "Densities of states are of both spins, and are converged to about 5%, except beside narrow peaks and in dips. Those at the Fermi level are averaged over about 0.1 eV, so beside a steep edge they take in its tail.", "The rest of the states lies in shells that aren't named, such as most elements' outer s, or in no orbital, as between the atoms. Most metals' empty p shells aren't projected on, so their neighbours' counts and shares take in part of that weight.", "The empty d shell of Sr is projected on for the shares, and not for the counts.", "The d shell of Sr is wide enough to take in part of the neighbours' states, so its weight at the Fermi level can be too high.", "These states are calculated without spin–orbit coupling, which would split Sb 5p."], "caution": "The crystal's structure or ground state is in some doubt; see the notes after the results.", "structure": {"cell": {"a": 4.409, "b": 4.372, "c": 14.129}, "sites": [["Sr", "2a", 0, 0, 0], ["Zn", "2a", 0, 0, 0.2905], ["Zn", "2b", 0.5, 0, 0.7862], ["Sb", "2a", 0, 0, 0.68], ["Sb", "2b", 0.5, 0, 0.4116]], "relaxed_in": "r²SCAN+rVV10", "starting_structure": "a calculated one from the Alexandria database"}, "values": {"filled_shells": {"Zn 3d": {"electrons_per_atom": 10.0, "centre_eV": -7.54, "lower_mark_eV": -7.7, "upper_mark_eV": -7.3}, "Sb 5s": {"electrons_per_atom": 1.8, "centre_eV": -9.31, "lower_mark_eV": -10.5, "upper_mark_eV": -5.1}, "Sb 5p": {"electrons_per_atom": 4.7, "centre_eV": -2.48, "lower_mark_eV": -5.1, "upper_mark_eV": -0.7}}, "states_at_the_fermi_level_per_eV_per_atom": 0.081, "mean_states_per_eV_per_atom_in_ranges_from_the_fermi_level": {"−1.5 to 0 eV": 0.39, "−0.3 to 0 eV": 0.19, "0 to 0.3 eV": 0.035, "0 to 1.5 eV": 0.12}, "shares_at_the_fermi_level_percent": {"Sb 5p": 72, "Sr 4d": 10, "Zn 3d": 2, "the rest": 16}, "states_at_the_fermi_level_per_eV_per_atom_of_its_element": {"Sr 4d": 0.039, "Zn 3d": 0.005, "Sb 5s": 0.0, "Sb 5p": 0.15}}, "ground_state": {"method": "r²SCAN+rVV10", "program": "our DFT code", "energy_above_hull_meV_per_atom": 65, "magnetic_order": "none"}, "notes_on_the_results": {"notes": ["Within 1.5 eV of the Fermi level the density of states, per eV and atom and averaged over about 0.1 eV, is highest (0.65) at the lower end of that range. Within 1.5 eV of the Fermi level it is lowest (0.034) at +0.20 eV.", "The remaining notes are on the crystal's structure and ground state.", "The crystal lies 65 meV per atom above another structure of this formula, a measured one (COD 7221361) in space group P-3m1.", "The ground state's bands, in r²SCAN+rVV10, touch or overlap only slightly, and that functional can close a real gap."]}, "run_times": {"this_property": ["Our DFT code, r²SCAN+rVV10 single point with density of states, 2 runs (5 atoms, 648 k-points, 3,840-point k-mesh for the density of states): 33 to 36 s each on 16 vCPUs (Intel Xeon).", "Of these, the runs added for the analysis of the shells (methods run: r²SCAN+rVV10) used 8.8 vCPU-minutes.", "Of these, the runs added for the analysis of the Fermi level (methods run: r²SCAN+rVV10) used 9.6 vCPU-minutes.", "A calculation may also rest on runs that weren't added for it."]}}